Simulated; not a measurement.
{"property": "XPS core-level shifts at a defect", "host": "monoclinic HfO₂", "formula": "HfO2", "space_group": "P2_1/c", "defect": "F on a site of O next to Si on a site of Hf", "symbol": "F_O–Si_Hf(-1)", "charge": -1, "series": ["Core-level shifts of Si in monoclinic HfO₂", "Core-level shifts of F in monoclinic HfO₂", "Core-level shifts of the host's atoms around a guest on a site of O next to Si on a site of Hf in monoclinic HfO₂"], "method": "Every value is calculated by DFT, and not measured, in the plane-wave PAW program VASP 6.6.1. The cell has 144 sites, on a lattice from r²SCAN in our DFT code, with one mean-value k-point, a cutoff of 410 eV and the PAW files F, Hf_sv_GW, O and Si_GW. The start is the lowest state of this charge in an earlier search of many sites, shapes and spins, in r²SCAN and HSE06. Its relaxation is in the meta-GGA r²SCAN, as a closed shell. That state's bonds, charges and core levels are used to choose at most three atoms, within 5.5 Å of the defect. On that structure, r²SCAN, the screened hybrid HSE06 and the GGA PBEsol give each one's binding energy as the difference of two total energies (ΔSCF), without and with a whole core hole. Its electron leaves the cell, the valence electrons relax, and the atoms and the other core electrons are held. The hole has no spin, and there is no spin–orbit coupling. Such an energy holds a constant of the PAW file, so only its shift is given, from a reference in the same supercell. Our own code aligns each cell with the perfect one by its far atoms' core levels, and takes out the potential of a charged defect's images, as Kumagai and Oba's point charges (Phys. Rev. B 89, 195205) in the crystal's calculated static permittivity. Bader charges are from critic2, with the smooth valence density summed in the whole density's basins, so they can differ from all-electron ones. The warm-ups start from neutral atoms' density, which in a charged cell draws a harmless warning from VASP's mixer (BRMIX).", "definitions": "A positive shift is to a higher binding energy. It's that between two peaks of one sample, with one Fermi level, in the limit of few defects. A defect that moves the Fermi level also moves all the peaks together, which isn't counted. A charged defect's own potential is counted, with no screening by free carriers or by a nearby defect of the other sign. The initial-state part is from the Kohn–Sham core level in the ground state, and the screening part is the rest, which is negative where the electrons screen the hole better than at the reference. The final state is the one that an SCF with a closed shell reached, and there are no satellites, widths or intensities. Few atoms lie beside a dilute defect, so a shift doesn't show that its peak could be seen. A small v is a vacancy.", "lab_check": "This method missed its lab check, whose mark was a mean miss of 25%. On 36 shifts of a host's atom with one or two known bonds changed, r²SCAN's mean miss was 0.63 eV, or 56% of the measured shifts' mean size (59% in HSE06 and 52% in PBEsol). Of the 34 that were measured at 0.3 eV or more, it gave 33 the right sign and 1 almost no shift, but it gave the smaller shift of Si–H in silicon the wrong sign. All are lines of O, C, Si, Ge or As, so no metal's line was checked, and none was measured at a lone defect in a bulk crystal. They are of the same bond at a surface, at an interface or in a film, where its strain, screening and charge differ. Our shift was too large in 13 of the 14 where our defect was charged (mostly O–H), and too small in 15 of the 22 where it was neutral. On 6 shifts between two forms of a guest, mostly in heavily doped or implanted samples, r²SCAN's mean miss was 2.55 eV (89%), with every sign right. Most of that miss is from two shifts in SiO₂ between forms of opposite charge, which it made about 2.5 times too large.", "known_error": "In our tests in r²SCAN, a cell about twice as large moved 35 shifts at 16 charged defects by a mean 0.02 eV (1.5% of their mean size) and at most 0.08, and 12 shifts at 6 neutral ones by a mean 0.04 eV (6%) and at most 0.15, at a deep defect in silicon. A cutoff of 600 eV with harder PAW files for the light elements moved 20 shifts by a mean 0.01 eV (0.7%). Like atoms' core levels in the perfect cells differ by up to 0.04 eV, and mostly by under 0.01, so a shift of under 0.1 eV means little. Searching 61 defects again, with three times the random moves, found a lower state at 7 of their 183 stable charges (4%).", "notes": ["In our tests on a few gas molecules, the frozen core of this PAW file for Si made Si 2p shifts about 10% larger than all-electron ΔSCF's in PySCF with bonds to F or Cl, and about 20% with bonds to O.", "In our tests on a few gas molecules, this PAW file for Hf, with its frozen core, made Hf 4f shifts from the HfO₂ molecule's line about 0.3 eV (19%) larger than all-electron ΔSCF's in PySCF."], "lines": [{"line": "Si 2p", "atom": "Si1", "which": "the defect's own Si", "neighbours_in_r²SCAN": "3 O at 1.75 to 1.81 Å", "Bader_charge_in_r²SCAN_e": 1.83, "against": "the line of Si_Hf(0) in the same crystal", "shift_eV": {"r²SCAN": -3.19, "HSE06": -3.2, "PBEsol": -2.82}, "agreement_between_methods": "The three methods agree on the sign. They span 0.38 eV, or 12% of their mean size.", "parts_in_r²SCAN_eV": {"initial_state": -2.97, "screening": -0.22}, "alignment_and_images_included_in_r²SCAN_eV": -0.18, "reference_sites_in_r²SCAN": [{"neighbours": "4 O at 1.64 to 1.73 Å", "Bader_charge_e": 3.15}]}, {"line": "F 1s", "atom": "F2", "which": "the defect's own F", "neighbours_in_r²SCAN": "3 Hf at 2.17 to 2.27 Å, 3 O at 2.41 to 2.56 Å and 1 Si at 2.69 Å", "Bader_charge_in_r²SCAN_e": -0.8, "against": "the line of F_O(+1) in the same crystal", "shift_eV": {"r²SCAN": -0.94, "HSE06": -0.96, "PBEsol": -0.84}, "agreement_between_methods": "The three methods agree on the sign. They span 0.12 eV, or 13% of their mean size.", "parts_in_r²SCAN_eV": {"initial_state": -0.71, "screening": -0.23}, "alignment_and_images_included_in_r²SCAN_eV": -0.43, "reference_sites_in_r²SCAN": [{"neighbours": "3 Hf at 2.15 to 2.28 Å and 6 O at 2.48 to 2.77 Å", "Bader_charge_e": -0.79}]}, {"line": "Hf 4f", "atom": "Hf7", "which": "the Hf whose bonds the defect changes most, or one of several such, which is on or near a site of its own, 2.2 Å from the nearest part of the defect", "neighbours_in_r²SCAN": "6 O at 2.00 to 2.20 Å and 1 F at 2.17 Å", "Bader_charge_in_r²SCAN_e": 2.65, "against": "the line of Hf in the perfect crystal", "note": "With the hole the lowest empty level lies only 0.18 eV in PBEsol above the highest filled one, at this k-point. So some charge may have fallen towards that hole, or another final state may lie close by, and this shift is less sure.", "shift_eV": {"r²SCAN": -0.26, "HSE06": -0.17, "PBEsol": -0.26}, "agreement_between_methods": "The three methods agree on the sign. They span 0.09 eV, or 39% of their mean size.", "parts_in_r²SCAN_eV": {"initial_state": -0.11, "screening": -0.15}, "alignment_and_images_included_in_r²SCAN_eV": -0.23, "reference_sites_in_r²SCAN": [{"neighbours": "7 O at 2.04 to 2.25 Å", "Bader_charge_e": 2.65}]}], "structure_in_r²SCAN": {"shape": "One Si lies 0.51 Å from a 7-fold site of Hf, with 3 O at 1.75 to 1.81 Å. One F lies on a 4-fold site of O, with 3 Hf at 2.17 to 2.27 Å, 3 O at 2.41 to 2.56 Å and 1 Si at 2.69 Å. Those two atoms are 2.69 Å apart. The site of O that holds F is of kind 1 of 2, which has 4 Hf at 2.14 to 2.25 Å in the perfect crystal.", "largest_force_eV_per_Å": 0.03, "triplet_above_the_closed_shell_at_this_structure_and_k_point_eV": 1.64, "nearest_and_most_shifted_atoms": {"columns": "atom, x, y and z (Å from the defect's middle), Bader charge (e), and initial-state shift (eV; F 1s, Hf 4f, O 1s and Si 2p) from its own site in the perfect crystal, or for one of the defect's own atoms from its reference", "rows": ["Si1 0.595 0.879 0.826 +1.83 -2.97", "F2 -0.594 -0.879 -0.826 -0.80 -0.71", "O3 1.322 2.253 0.021 -1.46 -0.07", "O4 2.005 -0.185 0.961 -1.45 +0.07", "O5 0.922 1.463 2.503 -1.45 +0.10", "Hf6 -2.145 -1.849 0.340 +2.67 -0.04", "Hf7 0.579 -2.327 -1.944 +2.65 -0.11", "Hf8 -1.710 0.375 -2.356 +2.65 -0.09", "O9 -2.870 -1.132 -1.566 -1.30 -0.21", "O10 -0.109 -0.803 -3.295 -1.36 -0.20", "O11 -1.009 -3.401 -0.930 -1.35 -0.21", "O12 -1.665 2.014 1.879 -1.31 -0.84", "O13 -1.162 -0.983 2.006 -1.29 -0.71", "O14 -1.169 1.929 -1.117 -1.31 -0.78", "O15 1.269 -2.881 0.004 -1.30 -0.07", "Hf16 2.618 0.311 2.915 +2.63 -0.13", "Hf17 -2.065 3.264 0.298 +2.66 -0.33", "Hf18 -2.513 0.326 2.872 +2.66 -0.39", "Hf19 -0.341 -2.295 3.327 +2.63 -0.36", "O20 -2.909 4.047 -1.597 -1.29 -0.33", "O21 -3.738 -1.174 3.647 -1.30 -0.32"]}, "references": {"F_O(+1)": "One F lies on a 3-fold site of O, with 3 Hf at 2.15 to 2.28 Å and 6 O at 2.48 to 2.77 Å. The site of O that holds F is of kind 2 of 2, which has 3 Hf at 2.04 to 2.14 Å in the perfect crystal.", "Si_Hf(0)": "One Si lies 0.52 Å from a 7-fold site of Hf, with 4 O at 1.64 to 1.73 Å."}, "primitive_cell_Å": ["5.1136 0.0000 -0.0068", "0.0000 5.1816 0.0000", "-0.8647 0.0000 5.2237"], "supercell_matrix": [[-1, 2, -1], [1, 2, 1], [2, -1, -1]], "nearest_image_Å": 12.4}, "run_times": ["r²SCAN relaxation in VASP, with core levels and a triplet's single point, 2 runs (144 atoms): 533 to 831 s each on 16 vCPUs (AMD EPYC, Intel Xeon).", "r²SCAN relaxation of the perfect cell in VASP, with core levels and Bader charges (144 atoms): 341 s on 16 vCPUs (AMD EPYC).", "r²SCAN relaxation in VASP, with core levels, a triplet's single point and Bader charges (144 atoms): 707 s on 16 vCPUs (AMD EPYC).", "r²SCAN single point in VASP, and its Bader charges in critic2, 4 runs (144 atoms): 196 to 326 s each on 16 vCPUs (AMD EPYC, Intel Xeon).", "r²SCAN single points without a core hole and with each, in VASP, from a semilocal warm-up, 5 runs (144 atoms): 379 to 2,552 s each on 16 vCPUs (AMD EPYC).", "HSE06 single point without a core hole, in VASP, from a semilocal warm-up, 4 runs (144 atoms): 1,096 to 2,164 s each on 16 vCPUs (AMD EPYC, Intel Xeon).", "HSE06 single point with a core hole, in VASP, from a semilocal warm-up, 8 runs (144 atoms): 1,254 to 8,941 s each on 16 vCPUs (AMD EPYC, Intel Xeon).", "PBEsol single points without a core hole and with each, in VASP, from a semilocal warm-up, 5 runs (144 atoms): 199 to 690 s each on 16 vCPUs (AMD EPYC, Intel Xeon).", "PBEsol single point without a core hole, in VASP, from a semilocal warm-up (144 atoms): 222 s on 16 vCPUs (AMD EPYC)."]}